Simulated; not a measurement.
{"formula": "ZnTiSb(PO4)3", "space_group": "R3c", "property": "Bader charges", "method": {"name": "r²SCAN, with Bader's analysis of the density", "program": "our DFT code", "known_error": "In our tests on over 100 crystals, our DFT code's and VASP's mean charges of an element differed by 0.01 e in the median, and by about 0.3 e at most, in perchlorates, where our DFT code's match a calculation with all the electrons."}, "notes": ["Sites are numbered by element in the order of the structure's list, and are given only where an element's atoms differ by 0.05 e or more.", "A Bader charge is not an oxidation state: in a salt it's usually smaller, and in an alloy it also counts how the atoms share the space.", "Our own script averages the atoms' charges, and gives any maximum of the density on a bond between two like atoms of a non-metal or metalloid to those atoms.", "The values leave out spin–orbit coupling.", "The remaining notes are on the crystal's structure and ground state.", "The gap in r²SCAN is typically 20 to 30% too narrow, by our tests."], "structure": {"cell": {"a": 8.827, "c": 19.518}, "sites": [["Zn", "6a", 0, 0, -0.0005], ["Ti", "6a", 0, 0, 0.1549], ["Sb", "6a", 0, 0, 0.3403], ["P", "18b", 0.0027, 0.3198, 0.2557], ["O", "18b", -0.002, 0.1669, 0.9191], ["O", "18b", 0.0035, 0.2549, 0.3266], ["O", "18b", 0.005, 0.1934, 0.1998], ["O", "18b", 0.1665, 0.0015, 0.5773]], "relaxed_in": "r²SCAN", "starting_structure": "a calculated one from the Materials Project"}, "values": {"mean_charges_e": {"Zn": 1.48, "Ti": 2.42, "Sb": 2.15, "P": 3.88, "O": -1.47}, "charges_of_unlike_sites_e": {"O1": -1.48, "O2": -1.51, "O3": -1.42, "O4": -1.48}, "mean_basin_volumes_Å3": {"Zn": 9.8, "Ti": 7.3, "Sb": 16.0, "P": 2.9, "O": 14.6}}, "ground_state": {"method": "r²SCAN", "program": "our DFT code", "energy_above_hull_meV_per_atom": 93, "magnetic_order": "none"}, "run_times": {"this_property": ["Our DFT code, r²SCAN single point with Bader charges (36 atoms, 108 k-points): 37 s on 16 vCPUs (Intel Xeon)."]}}